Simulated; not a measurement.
{"material": "amorphous C₈₂Si₁₈ at 2.931 g/cm³", "nominal_atomic_percent": {"C": 82.0, "Si": 18.0}, "how_its_cells_were_made": "Learned potentials (NEPs) cooled 6 melts of about 100 atoms (starting temperature 4500 to 4700 K) at 41 to 160 K/ps, at the stated density. Of several coolings of each, the amorphous one of lowest energy was annealed by the learned potential PET-MAD. The amorphous ones were 4 from NEP89. VASP, in r²SCAN+rVV10 without spin, then relaxed each glass's atoms at 0 K. Springs hindered gas molecules from forming while it was hot. The density is an input. So fast a quench leaves far more dangling bonds than a real film has, and the composition may really crystallise or unmix.", "cell": "Number 2 of 4. One cell's values scatter about the glass's.", "atoms_in_the_cell": {"C": 82, "Si": 18}, "structure": {"method": "A learned potential's quench, last relaxed in r²SCAN+rVV10 by our DFT code.", "cubic_cell_side_angstrom": 9.452, "positions_angstrom": {"C": [[0.62, 2.0, 3.86], [8.57, 1.2, 2.06], [2.04, 7.08, 2.87], [7.61, 2.14, 7.1], [0.59, 6.34, 0.9], [1.02, 2.62, 1.41], [1.08, 3.99, 8.7], [8.1, 8.74, 7.73], [4.78, 7.84, 7.29], [1.25, 7.84, 8.35], [3.68, 1.96, 3.82], [4.45, 6.08, 1.11], [3.17, 0.01, 5.51], [2.86, 3.19, 3.4], [0.56, 5.52, 6.68], [7.75, 7.46, 3.02], [2.32, 8.2, 3.63], [1.76, 8.08, 7.05], [9.37, 4.2, 6.59], [7.62, 7.41, 7.68], [7.91, 0.22, 8.84], [6.86, 7.62, 0.49], [1.29, 7.32, 1.73], [1.68, 0.26, 1.89], [6.22, 5.5, 8.77], [4.71, 0.84, 7.37], [2.18, 0.06, 3.21], [7.16, 8.87, 2.89], [3.72, 2.83, 8.99], [1.48, 6.04, 5.63], [1.67, 1.15, 7.51], [4.62, 0.48, 5.89], [2.47, 2.42, 7.16], [1.33, 2.9, 2.95], [1.24, 8.6, 1.2], [5.62, 8.71, 2.87], [1.05, 0.87, 8.97], [0.01, 3.48, 7.8], [2.73, 5.85, 3.39], [3.79, 5.39, 6.96], [6.84, 6.82, 8.72], [4.04, 2.28, 7.53], [6.81, 2.24, 4.65], [1.74, 1.39, 0.89], [1.35, 1.75, 5.12], [4.5, 9.01, 8.14], [7.63, 2.72, 5.81], [5.18, 5.14, 0.24], [8.54, 3.76, 5.55], [2.0, 7.28, 5.91], [0.77, 5.01, 1.5], [8.27, 4.6, 4.34], [7.52, 8.95, 0.56], [5.06, 4.97, 4.82], [8.67, 2.39, 7.99], [4.57, 3.75, 0.49], [3.96, 4.41, 5.74], [9.0, 2.14, 1.06], [2.49, 3.47, 8.28], [1.27, 6.52, 8.98], [6.94, 6.86, 3.92], [5.3, 4.52, 3.47], [0.89, 0.79, 6.2], [2.67, 3.89, 4.95], [4.73, 3.22, 6.54], [4.19, 9.02, 0.04], [2.82, 4.87, 7.94], [2.06, 2.84, 5.78], [1.05, 8.87, 9.26], [2.12, 0.01, 6.66], [1.87, 5.19, 4.49], [2.69, 0.93, 4.33], [1.32, 5.38, 8.04], [2.92, 8.01, 4.98], [7.4, 5.86, 4.93], [4.03, 6.73, 7.53], [7.71, 0.12, 1.76], [8.97, 1.43, 9.08], [1.03, 3.94, 0.73], [5.64, 7.67, 4.07], [9.02, 1.26, 3.4], [6.19, 5.38, 5.63]], "Si": [[6.95, 3.66, 3.37], [5.74, 4.69, 7.21], [4.15, 6.68, 4.33], [5.94, 2.5, 0.87], [0.49, 4.59, 3.36], [7.66, 0.54, 4.38], [8.54, 6.78, 6.2], [5.04, 2.08, 5.1], [7.8, 3.76, 1.23], [6.4, 1.31, 8.2], [5.73, 8.44, 5.81], [3.21, 6.25, 9.16], [8.85, 9.11, 6.09], [3.81, 4.58, 2.35], [4.81, 1.09, 2.51], [3.57, 1.23, 0.61], [8.11, 6.47, 1.46], [5.12, 7.83, 1.21]]}}, "density": {"method": "It's an input.", "g_per_cm3": 2.93}, "pressure": {"method": "The static pressure at that density, in r²SCAN+rVV10 by our DFT code.", "known_error": "It was within 1.5 GPa of VASP's in 19 films. It depends on the quench, and isn't a prediction of a deposited film's stress.", "gpa": 4.6}, "thermal_conductivity": {"method": "Calculated by the harmonic theory of Allen and Feldman, in r²SCAN+rVV10 without spin, by our plane-wave PAW DFT code. That relaxed the cell's atoms again at its volume, to 0.003 eV/Å, and found its force constants by perturbation theory, at 500 eV and the k-point (¼, ¼, ¼). They were interpolated to 4×4×4 wavevectors. The long-ranged forces of the Born charges are left out in this cell, where the filled and empty levels at that k-point, which may be a defect's, lie within 0.5 eV, and the levels there are smeared by 0.05 eV. A mode's diffusivity sums its couplings to the others by the heat flux, and we gave that sum's delta function a Gaussian's standard deviation of 2.4 meV, which is four spacings of the lower half of the modes. The modes have Bose–Einstein statistics, and the structure is frozen at every temperature. Anharmonicity, the long free paths of sound waves, any electrons' heat and a film's interfaces are left out.", "known_error": "It failed its check, and can read far too low. For 17 films of silicon nitride, silicon and carbon at room temperature, it gave a median 0.7 of the measured value, and 0.4 to 1.0 for eight in ten. It told them apart no better than one constant does. Hydrogenated silicon came out at a third of the measured value, and a bulk diamond-like carbon at under a tenth. Three carbon films read 0.8 to 1.5 at room temperature, and 0.4 to 0.9 at 100 K.", "cautions": ["Some of these results are doubtful; see the notes after them."], "at_300_k_w_per_m_k": 1.43, "along_x_y_and_z_at_300_k_w_per_m_k": [1.07, 1.61, 1.59], "by_temperature_w_per_m_k": {"100 K": 0.422, "150 K": 0.731, "200 K": 1.01, "250 K": 1.24, "300 K": 1.43, "400 K": 1.69, "500 K": 1.86, "600 K": 1.97}, "notes_on_the_results": {"cautions": ["In this cell, halving or doubling the Gaussian changes the value at 100 K by 30%."]}}, "notes_on_the_results": {"remarks": ["2 of the 6 melts ended with crystallites or stacked layers, and are left out."]}, "run_times": ["r²SCAN+rVV10 relaxation, perturbation theory and Allen–Feldman sums in our DFT code (100 atoms): 290 s on 16 vCPUs (AMD EPYC)."]}